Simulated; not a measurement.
{"formula": "MnNi14Ir", "space_group": "Amm2", "property": "magnetic ground state among collinear orders", "method": {"name": "r²SCAN", "program": "dft", "known_error": "On metals of V to Ni other than oxides and halides in our tests, it told rightly whether a magnet has a net moment or is an antiferromagnet in 82 of 96, made strong magnets' net moments 14% too large on average, and gave moments to 13 of 22 that have no magnetic order. Its competing phases and elements may have used any of our builds. Put on one zero, their energies agreed within 0.13 meV per atom in nine of ten, but about one magnetic run in fifty ended in another state."}, "notes": ["The moments are spins alone, and a site's is that within a sphere whose radius is about 0.4 of its atom's shortest bond.", "A label such as Ni1 counts that element's sites, in the structure's order.", "The values with spin–orbit coupling rest on a further run, with no atom moved and the spins started along c. All the others leave it out.", "Moments that are too large can reverse the polarisation's sign, as they do in iron.", "In our tests r²SCAN made most magnetic metals' net moments too large, a few by over half. A weak moment can be several times too large, and even a large one may not be real."], "caution": "Some of these results are doubtful; see the notes after them.", "values": {"magnetic_order": "ferromagnetic", "kind_of_order_is_decided_in_this_method": true, "net_moment_μB_per_formula_unit": 14.1, "magnetisation_T": 0.93, "site_moments_μB": {"Mn": 3.45, "Ni1": 0.73, "Ni2": 0.81, "Ni3": 0.82, "Ni4": 0.87, "Ni5": 0.66, "Ni6": 0.83, "Ni7": 0.78, "Ir": 0.48}, "spin_polarisation_at_fermi_level_percent": -65, "with_spin_orbit": {"sizes_of_spin_moments_μB": {"Mn": 3.44, "Ni": {"from": 0.64, "to": 0.89}, "Ir": 0.45}, "net_spin_moment_μB_per_formula_unit": 14.22}, "without_it_on_the_same_k_points": {"sizes_of_spin_moments_μB": {"Mn": 3.44, "Ni": {"from": 0.64, "to": 0.89}, "Ir": 0.47}, "net_spin_moment_μB_per_formula_unit": 14.32}, "list_of_orders": [{"order": "parallel spins", "energy_meV_per_magnetic_atom": 0}, {"order": "spins opposed in none of the Mn–Mn pairs at 4.99 Å and half at 8.16 Å", "energy_meV_per_magnetic_atom": 13.8}, {"order": "spins opposed in none of the Mn–Mn pairs at 4.99 Å and all at 8.16 Å", "energy_meV_per_magnetic_atom": 28}, {"order": "parallel spins on Mn with Ni1, Ni2, Ni3, Ni4, Ni5, Ni6 and Ni7 opposed", "energy_meV_per_magnetic_atom": 36}]}, "structure": {"cell": {"a": 8.157, "b": 4.998, "c": 8.642}, "sites": [["Mn", "2a", 0, 0, 0], ["Ni", "2b", 0.5, 0, 0.1664], ["Ni", "2b", 0.5, 0, 0.6658], ["Ni", "4c", 0.2527, 0, 0.3317], ["Ni", "4c", 0.2539, 0, 0.8331], ["Ni", "4d", 0, 0.2499, 0.7488], ["Ni", "4e", 0.5, 0.2517, 0.9148], ["Ni", "8f", 0.2557, 0.2484, 0.0835], ["Ir", "2a", 0, 0, 0.4982]], "relaxed_in": "r²SCAN", "starting_structure": "a calculated one from the Alexandria database"}, "ground_state": {"method": "r²SCAN", "program": "dft", "energy_above_hull_meV_per_atom": 40}, "notes_on_the_results": {"notes": ["By their coarse meshes of k-points, the list's energies can be several meV off.", "The polarisation is averaged over about 0.1 eV, and is negative since it favours the minority spin.", "This is the lowest state found from eight collinear starts. The list's distances and energies, per Mn or Ni atom, are from rougher runs with fewer k-points, on the structure relaxed from parallel spins. With the two compared states relaxed and with the full k-points, the best other state of short period (spins opposed in none of the pairs at 4.99 Å and all at 8.16 Å) lies 27 meV per Mn or Ni atom higher. An order that turns over less often, as with two layers up and two down, or unevenly, as with one spin in four, lies closer to parallel spins, at +13.8 meV per Mn or Ni atom with the full k-points, but isn't counted as the best other state. The list leaves out further states, from +57 up."]}}